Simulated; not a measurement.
{"formula": "La3Ga5O12", "space_group": "Ia-3d", "property": "infrared spectrum", "method": {"name": "r²SCAN, from the harmonic vibrations at Γ and the Born charges", "program": "dft", "known_error": "In our tests of r²SCAN on 200 measured infrared and Raman lines of 41 crystals, half of the frequencies were within 1.6% and nine in ten within 7%, soft ones worst, but no intensity was compared with a measurement."}, "notes": ["By symmetry, the optical modes are 3A1g + 8Eg + 14T2g, seen in Raman spectra alone; 17T1u, seen in infrared spectra alone; and 5A1u + 5A2g + 5A2u + 10Eu + 14T1g + 16T2u, seen in neither.", "The lines are at their harmonic, transverse frequencies. Stability away from Γ wasn't calculated. Only some are described one by one, mostly the strongest. Intensities are areas, averaged over directions and for a mole of the formula as it's written. A relative one has the largest as 100, and is null where symmetry forbids the line. Only the main shares of the kinetic energy are given. A line with no motion named may still stretch bonds.", "The remaining notes are on the crystal's structure and ground state.", "The gap in r²SCAN is typically 20 to 30% too narrow, by our tests."], "values": {"infrared_active_lines": 17, "strongest_line_cm-1": 307, "its_intensity_km_per_mol": 5194, "total_intensity_km_per_mol": 14610, "highest_polar_longitudinal_frequency_cm-1": 667, "lines": [{"frequency_cm-1": 83, "symmetry": "T1u", "relative_intensity": 0, "raman_active": false, "kinetic_energy": "La 79%"}, {"frequency_cm-1": 219, "symmetry": "T1u", "relative_intensity": 7, "raman_active": false, "kinetic_energy": "Ga 58%, O 26%, La 16%"}, {"frequency_cm-1": 235, "symmetry": "T1u", "relative_intensity": 12, "raman_active": false, "kinetic_energy": "Ga 84%"}, {"frequency_cm-1": 307, "symmetry": "T1u", "relative_intensity": 100, "raman_active": false, "kinetic_energy": "O 62%, Ga 24%"}, {"frequency_cm-1": 341, "symmetry": "T1u", "relative_intensity": 69, "raman_active": false, "kinetic_energy": "O 60%, Ga 37%", "motion": "stretches Ga–O"}, {"frequency_cm-1": 354, "symmetry": "T1u", "relative_intensity": 7, "raman_active": false, "kinetic_energy": "O 90%"}, {"frequency_cm-1": 432, "symmetry": "T1u", "relative_intensity": 7, "raman_active": false, "kinetic_energy": "O 87%"}, {"frequency_cm-1": 542, "symmetry": "T1u", "relative_intensity": 39, "raman_active": false, "kinetic_energy": "O 88%", "motion": "stretches Ga–O"}, {"frequency_cm-1": 569, "symmetry": "T1u", "relative_intensity": 28, "raman_active": false, "kinetic_energy": "O 89%", "motion": "stretches Ga–O"}, {"frequency_cm-1": 698, "symmetry": "A1g", "relative_intensity": null, "raman_active": true, "kinetic_energy": "O 100%", "motion": "stretches Ga–O"}], "all_absorbing_lines_cm-1": [83, 110, 115, 140, 189, 219, 235, 278, 307, 320, 341, 354, 407, 432, 542, 569, 625], "their_relative_intensities": [0, 1, 2, 1, 0, 7, 12, 0, 100, 4, 69, 7, 0, 7, 39, 28, 3]}, "structure": {"cell": {"a": 12.662}, "sites": [["La", "24c", 0.125, 0, 0.25], ["Ga", "16a", 0, 0, 0], ["Ga", "24d", 0.375, 0, 0.25], ["O", "96h", 0.0314, 0.0497, 0.6478]], "relaxed_in": "r²SCAN", "starting_structure": "a calculated one from the Materials Project"}, "ground_state": {"method": "r²SCAN", "program": "dft", "energy_above_hull_meV_per_atom": 0, "magnetic_order": "none"}, "notes_on_the_results": {"notes": ["The Born charges, as means over directions and each element's atoms, are 4.02 for La, 3.07 for Ga and −2.28 for O. A flat surface's strongest phonon polariton, at which the permittivity is −1, lies at 643 cm⁻¹."]}, "run_times": {"this_property": ["r²SCAN DFPT Γ-point phonons, permittivity and Born charges with their ground state (80 atoms, 3×3×3 k-mesh): 70 min on 32 vCPUs (AMD EPYC)."]}}